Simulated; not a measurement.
{"formula": "YOF", "space_group": "Pnma", "property": "Seebeck coefficient against doping and temperature", "of": {"carriers": "electrons"}, "method": {"name": "Boltzmann equation at a constant relaxation time, on r²SCAN's bands with spin–orbit coupling", "program": "The DFT code and BoltzTraP2 26.3.1", "known_error": "In our only tests with gaps over 1 eV in r²SCAN, on three oxides and TiCoSb, whose gaps reach 2.2 eV, it fell short of all 14 measured coefficients, typically by a third. Our checks add no k-points between the lines that a note describes, so a value can occasionally be off by several times what they show, above all where many bands cross near an edge, as in a supercell."}, "notes": ["Each mass is that of one parabolic band with as many electrons and the same conductivity or Seebeck coefficient.", "The values without an axis are for grains of all orientations side by side.", "While one sign of carrier conducts, the coefficient depends on how the relaxation time changes with energy, and not on its length. The second set of values has scattering in proportion to the density of states, which in doped crystals missed measurements by more, nearly always falling short, and sometimes had the wrong sign.", "Doping only moves the Fermi level in the static crystal's bands, which is crude at 10²¹ per cm³. Phonon drag and polarons are left out, and whether the crystal can be so doped or so heated isn't calculated.", "The remaining notes are on the crystal's structure and ground state.", "The gap in r²SCAN is typically 20 to 30% too narrow, by our tests."], "values": {"net_doping_per_cm3": [1e+18, 1e+19, 1e+20, 1e+21], "seebeck_coefficient_microvolt_per_K": {"300 K": [-421, -229, -89, -98], "600 K": [-579, -386, -227, -157], "900 K": [-723, -526, -341, -201]}, "seebeck_coefficient_with_scattering_by_density_of_states_microvolt_per_K": {"300 K": [-372, -184, -39, 100], "600 K": [-478, -283, -105, 38], "900 K": [-573, -376, -185, -20]}, "seebeck_coefficient_by_axis_microvolt_per_K": {"a": {"300 K": [-420, -229, -91, -98], "600 K": [-581, -387, -229, -155], "900 K": [-724, -527, -342, -201]}, "b": {"300 K": [-422, -231, -95, -118], "600 K": [-598, -405, -251, -178], "900 K": [-747, -550, -365, -216]}, "c": {"300 K": [-419, -228, -81, -54], "600 K": [-551, -356, -189, -110], "900 K": [-675, -478, -293, -159]}}, "conductivity_over_relaxation_time_1e18_per_ohm_m_s": {"300 K": [0.049, 0.49, 4.4, 20], "600 K": [0.035, 0.34, 3.0, 17], "900 K": [0.021, 0.21, 1.9, 15]}, "conductivity_over_relaxation_time_by_axis_1e18_per_ohm_m_s": {"a": {"300 K": [0.04, 0.4, 3.6, 18], "600 K": [0.029, 0.28, 2.4, 15], "900 K": [0.017, 0.17, 1.6, 12]}, "b": {"300 K": [0.059, 0.58, 5.4, 29], "600 K": [0.045, 0.44, 3.9, 27], "900 K": [0.029, 0.29, 2.8, 23]}, "c": {"300 K": [0.048, 0.48, 4.3, 13], "600 K": [0.032, 0.31, 2.5, 11], "900 K": [0.015, 0.15, 1.4, 8.6]}}, "fermi_level_above_the_conduction_band_bottom_eV": {"300 K": [-0.06, 0.01, 0.12, 0.26], "600 K": [-0.2, -0.08, 0.06, 0.21], "900 K": [-0.4, -0.22, -0.04, 0.16]}, "conductivity_mass_in_electron_masses": {"300 K": [0.57, 0.58, 0.64, 1.4], "600 K": [0.8, 0.82, 0.95, 1.6], "900 K": [1.4, 1.4, 1.5, 1.9]}, "seebeck_mass_in_electron_masses": {"300 K": [0.57, 0.57, 0.68, 3.5], "600 K": [0.97, 1.0, 1.3, 3.3], "900 K": [2.0, 2.0, 2.2, 3.2]}, "highest_power_factor_over_relaxation_time_1e10_W_per_m_K2_s": {"300 K": 19, "600 K": 43, "900 K": 59}, "doping_at_that_power_factor_per_cm3": {"300 K": 1e+21, "600 K": 1e+21, "900 K": 1e+21}, "seebeck_coefficient_at_that_power_factor_microvolt_per_K": {"300 K": -98, "600 K": -157, "900 K": -201}, "with_a_coefficient_of_at_least_100_microvolt_per_K": {"highest_power_factor_over_relaxation_time_1e10_W_per_m_K2_s": {"300 K": 3.4}, "doping_at_that_power_factor_per_cm3": {"300 K": 7e+19}, "seebeck_coefficient_at_that_power_factor_microvolt_per_K": {"300 K": -100}}, "gap_of_these_bands_eV": 5.62}, "structure": {"cell": {"a": 10.961, "b": 3.697, "c": 4.064}, "sites": [["Y", "4c", 0.1014, 0.25, 0.2467], ["O", "4c", 0.0165, 0.25, 0.7449], ["F", "4c", 0.2736, 0.25, 0.5884]], "relaxed_in": "r²SCAN", "starting_structure": "a calculated one from the Alexandria database"}, "ground_state": {"method": "r²SCAN", "program": "dft", "energy_above_hull_meV_per_atom": 19, "magnetic_order": "none"}, "notes_on_the_results": {"notes": ["The bands have a gap of 5.62 eV, against a gap of 5.62 eV without spin–orbit coupling.", "Within 0.3 eV of their bottom, the conduction bands have minima at Γ (one valley) and at a point near k = (0, 0.34, 0) (2 valleys, 0.21 eV higher). Here k is in the reciprocal axes of the conventional cell. Valleys with a barrier of under 15 meV between them count as one. Where two bands cross, the interpolation can make the crossing look like a valley.", "The sums count the calculated bands' states within 1.2 eV of the band edges, with BoltzTraP2's limit on the Fermi function's argument (fd._FD_XMAX) set to 60. For the second set, our script finds the mean squared velocity at each energy in bins of 0.005 meV, on up to eight randomly shifted k-meshes.", "BoltzTraP2 interpolated the bands from 501 k-points that symmetry leaves distinct, and misses further points near the edges by about 1 meV. The crystal's lattice planes lie up to 11.0 Å apart, so each k-point near a band edge was put on a line of 12 across the zone, at right angles to those planes. As a check, the sums were repeated with lines of half as many, and with a Fourier series that is smoother from one line to the next, each time with other random shifts. That changes the given tables of Seebeck coefficients and conductivities by 5% or less, with a coefficient's size taken as at least 86 μV/K and at most 500.", "The highest power factor is sought among the dopings of 10¹⁷ to 10²¹ per cm³ that give the coefficient the carriers' own sign, and leave the Fermi level within 0.5 eV of the gap. At 300, 600 and 900 K it is still rising at one of those limits. At 300 K its coefficient is under 100 μV/K in size, so the carriers' own conduction of heat would leave a poor thermoelectric.", "The remaining notes are on the crystal's structure and ground state.", "The crystal lies 19 meV per atom above another structure of this formula, a measured one (COD 2106385) in space group R-3m."]}, "run_times": {"this_property": ["r²SCAN+SOC single point with band energies, 3 runs (12 atoms, 60 k-points): from 9 s (bands at 14 k-points) to 24 s (bands at 185 k-points) on 16 vCPUs (AMD EPYC), summing to 46 s.", "r²SCAN+SOC single point with band energies, 2 runs (12 atoms, 60 k-points, bands at 143 k-points): 55 s to 2.2 min each on 4 vCPUs (Intel Xeon).", "BoltzTraP2, band interpolation and Boltzmann transport, 3 runs (12 atoms, 14 bands): from 37 s to 39 s (both of those: 501 irreducible k-points) on 4 vCPUs (AMD EPYC), summing to 1.9 min.", "BoltzTraP2, band interpolation and search for valleys (12 atoms, 14 bands, 221 irreducible k-points): 3 s on 4 vCPUs (AMD EPYC).", "Together these used 32 vCPU-minutes."]}}